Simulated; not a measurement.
{"formula": "Cu3Au3Al2", "space_group": "Pmmm", "property": "orbital make-up of the electronic states", "method": {"name": "r²SCAN, with Löwdin's projections of the states", "program": "our DFT code", "known_error": "In our tests on 61 crystals, our DFT code and VASP agreed within 0.05 eV on a centre and 1 point on a share nine times in ten, but another choice of orbitals often changes a share by 10 to 60% of itself, and typically moves a centre by 0.1 eV, or by 0.3 for an early metal's d and 0.7 for a metal's p."}, "notes": ["Our DFT code projects the states on free atoms' orbitals, made orthogonal by Löwdin's method, and our own script averages over energy, so counts and shares are approximate.", "A shell's centre is the mean energy of the middle 80% of its filled states, over all its element's atoms, and its marks are the means around their 10% and 90% points. Its count includes its share of the bonds, so a formally empty shell has one too.", "Energies are from the Fermi level, and states are counted down to −12 eV, or −17 for Al 3p. A shell may have gaps between its marks, so its centre is a mean and needn't be a level. Weight in a distant band can pull a mark far out, and the centre too.", "Densities of states are of both spins, and are converged to about 5%, except beside narrow peaks and in dips. Those at the Fermi level are averaged over about 0.1 eV, so beside a steep edge they take in its tail.", "The rest of the states lies in shells that aren't named, such as most elements' outer s, or in no orbital, as between the atoms. Most metals' empty p shells aren't projected on, so their neighbours' counts and shares take in part of that weight.", "These states are calculated without spin–orbit coupling, which would split Au 5d."], "values": {"filled_shells": {"Cu 3d": {"electrons_per_atom": 9.8, "centre_eV": -3.04, "lower_mark_eV": -4.6, "upper_mark_eV": -2.2}, "Au 5d": {"electrons_per_atom": 9.7, "centre_eV": -5.6, "lower_mark_eV": -7.1, "upper_mark_eV": -3.2}, "Al 3p": {"electrons_per_atom": 2.6, "centre_eV": -4.44, "lower_mark_eV": -8.2, "upper_mark_eV": -0.6}}, "states_at_the_fermi_level_per_eV_per_atom": 0.27, "mean_states_per_eV_per_atom_in_ranges_from_the_fermi_level": {"−1.5 to 0 eV": 0.33, "−0.3 to 0 eV": 0.27, "0 to 0.3 eV": 0.27, "0 to 1.5 eV": 0.23}, "shares_at_the_fermi_level_percent": {"Al 3p": 38, "Cu 3d": 14, "Au 5d": 12, "the rest": 36}, "states_at_the_fermi_level_per_eV_per_atom_of_its_element": {"Cu 3d": 0.098, "Au 5d": 0.084, "Al 3p": 0.41}}, "structure": {"cell": {"a": 4.074, "b": 4.088, "c": 6.957}, "sites": [["Cu", "1a", 0, 0, 0], ["Cu", "2s", 0.5, 0, 0.2387], ["Au", "1c", 0, 0, 0.5], ["Au", "1f", 0.5, 0.5, 0], ["Au", "1h", 0.5, 0.5, 0.5], ["Al", "2r", 0, 0.5, 0.2412]], "relaxed_in": "r²SCAN", "starting_structure": "a calculated one from the Alexandria database"}, "ground_state": {"method": "r²SCAN", "program": "our DFT code", "energy_above_hull_meV_per_atom": 38, "magnetic_order": "none"}, "notes_on_the_results": {"notes": ["Within 1.5 eV of the Fermi level the density of states, per eV and atom and averaged over about 0.1 eV, is highest (0.38) at −0.95 eV. Within 1.5 eV of the Fermi level it is lowest (0.22) at +0.85 eV."]}, "run_times": {"this_property": ["Our DFT code, r²SCAN single point with density of states (8 atoms, 405 k-points, 2,560-point k-mesh for the density of states): 22 s on 16 vCPUs (AMD EPYC)."]}}